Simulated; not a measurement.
{"material": "amorphous Si₀.₇Lu₀.₃O₁.₈₅ on 4H-SiC", "family": "amorphous insulators on GaN and silicon carbide", "design": {"channel": "4H-SiC", "host": "Si", "guest": "Lu", "share": 0.3, "nitrogen": 0}, "what": "band alignment of amorphous Si₀.₇Lu₀.₃O₁.₈₅ on 4H-SiC(0001)", "method": "The line-up is the mean of 10 stacks in r²SCAN, and the insulator's edges are the median of 6 vibrating cells in dielectric-dependent PBE0. All were quenched with the learned potential PET-MAD. The channel's edges are HSE06's, with spin–orbit coupling. The code is our DFT code, but for the channel's lattice and spin–orbit shift and the permittivity, which are VASP's. The interfaces are abrupt, with no interlayer. A stack has a gap if r²SCAN gives it over 0.3 eV at its one k-point. The others are averaged in, and the barriers are unsound if they are the majority. The optical permittivity is from r²SCAN in VASP.", "check_against_measurements": {"summary": "Barriers for holes were compared with 18 photoemission values from three groups, mostly of simple oxides on GaN. A change of insulator within one group's values was 0.63 eV off, against 1.03 eV for predicting no change, but among the metal oxides alone it was hardly better than predicting no change. Barriers for electrons failed the same check (1.6 eV off, no better than no change), and oxynitrides, the interface's own dipole and the other properties are unchecked.", "properties": {"barrier for holes": {"bar": "missed, with an error in a change of 0.63 eV, where 0.5 was allowed and predicting no change gives 1.03", "least_change_taken_as_resolved": "0.65 eV"}}, "failed": {"barrier for electrons": "an error in a change of 1.63 eV, against a bar of 0.50 and 1.60 for predicting no change"}}, "known_limit": "Against 12 measured cases on GaN and SiC, ten of this method's conduction edges were within about 0.8 eV, as often high as low. MgO's was about 3 eV too low, and that of an oxide of Al and Ti 1.5 eV too high. So a change in the barrier for electrons between insulators was no better than predicting none.", "caveats": ["By our own rule, a cell is partly crystallised if its cations' strongest Bragg peak is over half a perfect crystal's. Glassy ones have 0.15 to 0.4 of it, and some lie between.", "The hybrid's gaps of these glasses can miss those of real films by about 2 eV either way. Silica's is 9.9 eV against a measured 8.9 (Afanas'ev and Stesmans, 2000), and MgO's barriers on GaN are 2.3 eV for holes and 0.1 for electrons, against a measured 1.2 and 2.8 (Supardan and colleagues, 2019)."], "against_photoemission": "This very pair wasn't compared. In the check's SiO₂ on 4H-SiC, the insulator's conduction edge over the channel's valence edge is 0.13 eV above one group's measured value, and the barrier for holes is 0.88 eV above one group's measured value. This design may miss by another amount.", "percent_of_stacks_with_a_gap": 100.0, "channel_gap_ev": 3.137, "values": {"electron_barrier_ev": 1.773, "hole_barrier_ev": 3.025, "insulator_gap_ev": 7.935, "density_g_cm3": 4.158, "optical_permittivity": 2.543}, "standard_errors_of_sampling": {"electron_barrier_ev": 0.141, "hole_barrier_ev": 0.139, "insulator_gap_ev": 0.076, "density_g_cm3": 0.062, "optical_permittivity": 0.025}, "partly_crystallised_but_counted_with_the_rest": {"stacks": "0 of 10", "cells_of_the_glass": "0 of 6"}, "definitions": "The barrier for holes is the channel's valence edge less the insulator's, and that for electrons is the insulator's conduction edge less the channel's. By our own rule, the glass's valence edge passes over one filled level for every 20 anions, which in oxides usually puts it 0.2 to 0.7 eV under the highest, and with nitrogen can put it further. Its conduction edge passes over up to as many empty levels that are spread over fewer than ten atoms.", "run_times": ["r²SCAN and HSE06 on the channel's crystal in our DFT code (8 atoms): 8 s on 16 vCPUs (Intel Xeon).", "melt, quench and vibrations of the glass with PET-MAD, 6 runs (114 atoms): 1,814 to 2,369 s each on 4 vCPUs (AMD EPYC).", "r²SCAN relaxation of the glass in our DFT code, 6 runs (114 atoms): 344 to 899 s each on 16 vCPUs (Intel Xeon).", "levels of the glass in our DFT code, once with HSE06 and twice with dielectric-dependent PBE0, 6 runs (114 atoms): 477 to 920 s each on 16 vCPUs (Intel Xeon).", "melt and quench of the insulator on the channel with PET-MAD, 10 runs (277 atoms): 853 to 2,072 s each on 16 vCPUs (AMD EPYC, Intel Xeon).", "r²SCAN relaxation of the stack in our DFT code, 10 runs (373 atoms): 200 to 571 s each on 16 vCPUs (Intel Xeon)."]}